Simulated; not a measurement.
{"formula": "Sr3CuGe3", "space_group": "C2/m", "property": "electric field gradients and quadrupole couplings", "method": {"name": "r²SCAN", "program": "dft", "known_error": "In our tests on 74 crystals, 83 quadrupole couplings of various elements lay typically 10% from the measured ones, and within 25% four times in five, though small ones can be far off."}, "notes": ["The gradients are for atoms at rest. Vzz is the tensor's principal value of largest size. A coupling is the size of eQVzz/h, for the isotope's tabulated quadrupole moment Q (Stone, IAEA, INDC(NDS)-0833, 2021). A site's number counts its element's sites in the structure's order."], "caution": "Some of these results are doubtful; see the notes after them.", "values": {"sites": {"Sr1": {"Vzz_1e21_V_per_m2": -3.39, "asymmetry": 0.31, "isotope": "87Sr", "quadrupole_coupling_size_MHz": 25.0, "highest_NQR_line_MHz": 4.13}, "Sr2": {"Vzz_1e21_V_per_m2": -2.05, "asymmetry": 0.49, "isotope": "87Sr", "quadrupole_coupling_size_MHz": 15.1, "highest_NQR_line_MHz": 2.47}, "Sr3": {"Vzz_1e21_V_per_m2": -1.77, "asymmetry": 0.63, "isotope": "87Sr", "quadrupole_coupling_size_MHz": 13.0, "highest_NQR_line_MHz": 2.1}, "Cu": {"Vzz_1e21_V_per_m2": 7.65, "asymmetry": 0.08, "Vzz_axis": "at 89° to its shortest bond (to Ge)", "isotope": "63Cu", "quadrupole_coupling_size_MHz": 40.7, "highest_NQR_line_MHz": 20.4}, "Ge1": {"Vzz_1e21_V_per_m2": 1.71, "asymmetry": 0.75, "isotope": "73Ge", "quadrupole_coupling_size_MHz": 8.12, "highest_NQR_line_MHz": 1.29}, "Ge2": {"Vzz_1e21_V_per_m2": 11.0, "asymmetry": 0.31, "isotope": "73Ge", "quadrupole_coupling_size_MHz": 52.2, "highest_NQR_line_MHz": 8.64}, "Ge3": {"Vzz_1e21_V_per_m2": -10.3, "asymmetry": 0.84, "isotope": "73Ge", "quadrupole_coupling_size_MHz": 48.8, "highest_NQR_line_MHz": 7.65}}}, "structure": {"cell": {"a": 11.479, "b": 4.523, "c": 15.063, "beta": 109.29}, "sites": [["Sr", "4i", 0.0477, 0, 0.2768], ["Sr", "4i", 0.1715, 0, 0.5785], ["Sr", "4i", 0.3093, 0, 0.8965], ["Cu", "4i", 0.4168, 0, 0.1287], ["Ge", "4i", 0.0526, 0, 0.94], ["Ge", "4i", 0.3426, 0, 0.2715], ["Ge", "4i", 0.4652, 0, 0.5745]], "relaxed_in": "r²SCAN", "starting_structure": "a calculated one from the Alexandria database"}, "ground_state": {"method": "r²SCAN", "program": "dft", "energy_above_hull_meV_per_atom": 18, "magnetic_order": "none"}, "notes_on_the_results": {"notes": ["By Löwdin's projections, Cu's d orbitals hold 9.74 electrons, and dxy + dx²−y² − (dxz + dyz)/2 − dz² is −0.03, with z along the axis of Vzz. These counts move charge from anions to cations, so they compare only between sites with like neighbours, and to about 0.03 electron. A positive imbalance makes Vzz more positive, but uneven p orbitals, which aren't counted, often outweigh it.", "At Sr1, Sr2, Sr3, Ge1, Ge2 and Ge3, a coarser mesh of k-points may change the gradient by up to a quarter, or by 0.04 × 10²¹ V/m² where it is small.", "Where the asymmetry is near 1, Vzz's sign and axis say little."]}, "run_times": {"this_property": ["r²SCAN single point with electric field gradients, 2 runs (14 atoms): 25 s (288 k-points) and 35 s (540 k-points) on 16 vCPUs (AMD EPYC).", "r²SCAN single point (14 atoms, 288 k-points): 33 s on 16 vCPUs (AMD EPYC).", "Together these used 25 vCPU-minutes."]}}